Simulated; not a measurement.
{"formula": "Ba2Pd2Au", "space_group": "C2/m", "property": "relaxed structure and formation energy", "method": {"name": "r²SCAN", "program": "dft", "known_error": "On alloys and other crystals with few anions or none in our tests, it missed measured formation enthalpies by 0.05 eV per atom and volumes by 1.5% on average. Its competing phases and elements may have used any of our builds. Put on one zero, their energies agreed within 0.13 meV per atom in nine of ten, but about one magnetic run in fifty ended in another state."}, "notes": ["A learned potential took the relaxation's first steps, and DFT finished it. No distortion of lower symmetry was looked for, except any that an order of spins or orbitals brings, so the crystal may be unstable against one.", "The values with spin–orbit coupling rest on a further run, with no atom moved. All the others leave it out.", "The hull is built from a list of measured and predicted phases of these elements, in the same method. Most of those were relaxed by a learned potential and then loosely by DFT, which in a few left the potential's cell as it was.", "In our tests the cohesive energies of 22 transition metals missed by 0.4 eV per atom on average, and a compound carries its elements' errors in proportion.", "The states at the Fermi level are averaged over about 0.1 eV.", "A label such as Ba1 counts that element's sites, in the structure's order.", "The formation energy is relative to bcc Ba, fcc Pd (ferromagnetic in r²SCAN, unlike the real metal; the moments lower that metal by about 10 meV per Pd atom) and fcc Au.", "Our list of phases has no other structure of this formula, so none was compared."], "values": {"formation_energy_eV_per_atom": -0.638, "energy_above_hull_meV_per_atom": 67, "cohesive_energy_eV_per_atom": 3.78, "band_gap_eV": 0.0, "states_at_fermi_level_per_eV_per_atom": 0.29, "unenhanced_sommerfeld_coefficient_mJ_per_K2_per_mol_of_atoms": 0.69, "density_g_per_cm3": 7.85, "volume_Å3_per_atom": 28.95, "magnetic_order": "none", "formation_energy_with_spin_orbit_eV_per_atom": -0.633, "band_gap_with_spin_orbit_eV": 0.0, "states_at_fermi_level_with_spin_orbit_per_eV_per_atom": 0.3, "dimensions_of_bonding": 3, "is_polar": false, "nearest_neighbours_Å": {"Pd–Pd": 2.64, "Pd–Au": 2.71, "Ba–Pd": 3.27, "Ba–Au": 3.36}, "neighbours": {"Ba1": "6 Pd (1 at 3.27, 2 at 3.32 and 3 at 3.38 Å), 2 Au at 3.36 Å and 3 Ba (1 at 3.94 and 2 at 4.15 Å)", "Ba2": "4 Au (2 at 3.38, 1 at 3.45 and 1 at 3.47 Å) and 7 Pd at 3.41 to 3.70 Å", "Pd1": "1 Pd at 2.64 Å, 2 Au at 2.71 Å and 6 Ba at 3.27 to 3.43 Å", "Pd2": "1 Au at 2.76 Å, 1 Pd at 2.77 Å (Au–Pd–Pd 109°) and 7 Ba (2 at 3.32, 3 at 3.38 and 2 at 3.70 Å)", "Au": "3 Pd (2 at 2.71 and 1 at 2.76 Å) and 6 Ba at 3.36 to 3.47 Å"}, "lowest_mixture_of_other_formulas": [{"formula": "BaPd2", "space_group": "Fd-3m", "share_of_atoms": 0.6, "formation_energy_eV_per_atom": -0.648, "structure_is_from": "the Materials Project"}, {"formula": "BaAu", "space_group": "Pnma", "share_of_atoms": 0.4, "formation_energy_eV_per_atom": -0.789, "structure_is_from": "the Materials Project"}], "energy_above_that_mixture_meV_per_atom": 67}, "structure": {"cell": {"a": 11.67, "b": 4.646, "c": 11.89, "beta": 116.06}, "sites": [["Ba", "4i", 0.0915, 0, 0.3945], ["Ba", "4i", 0.3054, 0, 0.8617], ["Pd", "4i", 0.039, 0, 0.9112], ["Pd", "4i", 0.3822, 0, 0.3961], ["Au", "4i", 0.4207, 0, 0.1834]], "relaxed_in": "r²SCAN", "before_relaxation": {"source": "a calculated one from the Alexandria database", "space_group": "C2/m", "cell": {"a": 11.79, "b": 4.692, "c": 12.052, "beta": 116.23}, "sites": [["Ba", "4i", 0.0915, 0, 0.3944], ["Ba", "4i", 0.3058, 0, 0.8621], ["Pd", "4i", 0.0388, 0, 0.9114], ["Pd", "4i", 0.3818, 0, 0.3957], ["Au", "4i", 0.4207, 0, 0.1838]]}}, "notes_on_the_results": {"notes": ["No lower state came from starting with parallel spins.", "Its electrons could fill whole bands, but these overlap the next by at least 1.08 eV."]}, "run_times": {"relaxation_and_ground_state": ["The learned potential PET-MAD, first guess at the structure, which DFT may not use (10 atoms): 13 s on 4 vCPUs (AMD EPYC).", "r²SCAN single point, 2 runs (10 atoms): 23 s (120 k-points, light settings) and 31 s (40 k-points, spin-polarised) on 4 vCPUs (Intel Xeon).", "r²SCAN single point, 3 runs (10 atoms): from 5 s (120 k-points, spin-polarised, light settings) to 24 s (384 k-points) on 16 vCPUs, summing to 42 s.", "r²SCAN relaxation (10 atoms, 128 k-points, 5 steps): 6 s on 16 vCPUs (AMD EPYC).", "r²SCAN single point with band energies (10 atoms, 196 k-points, bands at 253 k-points): 24 s on 16 vCPUs (Intel Xeon).", "r²SCAN single point with density of states (10 atoms, 100 k-points, 800-point k-mesh for the density of states): 11 s on 16 vCPUs (AMD EPYC).", "r²SCAN+SOC single point with density of states (10 atoms, 100 k-points, 800-point k-mesh for the density of states): 89 s on 16 vCPUs (Intel Xeon).", "Together these used 50 vCPU-minutes."]}}